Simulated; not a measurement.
{"molecule": "Ir(acac)", "what": "The cross section and rate for the ionisation of (acetylacetonato)iridium by electrons, with its polarisability, in the gas", "formula": "C5H7IrO2", "ligands": {"acac": "acetylacetonato"}, "about": "Each species is calculated as one molecule in vacuum, in its lowest form found. Molecules are chosen to fill series, and some have never been made.", "series": ["The ions of M(acac), in the gas", "The ions of IrX, in the gas", "The ions of Ir(acac)ₙ, in the gas", "The ions of Ir(acac)(C2H4)ₙ, in the gas", "The ions of Ir(acac)(CO)ₙ, in the gas"], "method": {"structure": "The lowest form found of the neutral, a singlet, from starts that the learned potential OrbMol-v2 proposed. It was relaxed in ωB97X-D3(BJ), in PySCF.", "cross_section": "The binary-encounter-Bethe (BEB) model of Kim and Rudd (Phys. Rev. A 50, 3954), a formula with no fitted constant, on the binding and kinetic energies of Hartree–Fock orbitals from PySCF 2.15.1. Those are in def2-TZVP. The level with the largest share (97%) of the orbital that ωB97X-D3(BJ)'s ion lacks is moved to ωB97M-V's vertical ionisation energy, as is any that lies above that, and the others keep Hartree–Fock's energies, which are often too deep. The rates depend strongly on those levels, so they're rougher than the peak. It's the total over all the ions that a collision gives, but leaves out excitation followed by autoionisation. Orbitals of like energies are listed together. Atoms beyond Ne have that basis uncontracted, and SBKJC core potentials, after Huo and Kim (Chem. Phys. Lett. 319, 576). Ionisation from those cores is left out.", "on_G₀W₀'s_levels": "The same sum, on ωB97X-D3(BJ)'s orbitals in that basis, with their binding energies from PySCF's G₀W₀ (density-fitted, by analytic continuation), and with no level moved. Each estimates a band of the photoelectron spectrum, without spin–orbit coupling, though beyond about 20 eV a real band often breaks up into satellites. Levels that DFT puts deeper than 40 eV only keep DFT's energies, and are marked so. A level's make-up is Löwdin's, in the free atoms' orbitals.", "dipole_and_polarisability": "ωB97M-V without its VV10 term, in PySCF, with all electrons in x2c-TZVPPall and diffuse functions. The polarisability is the electronic part alone, from the dipole in small static fields."}, "checks_against_measurements": ["On 1 measured peak cross section of a transition metal's compound, BEB on Hartree–Fock's levels is off by 0.30 Å² (2.0%), but that is too few to judge. BEB on G₀W₀'s levels is off by 9.7%.", "The rates, and the cross sections away from the peak, aren't checked.", "On 23 measured first photoelectron bands of transition metals' compounds (mostly closed shells), G₀W₀ is off by a mean of 0.25 eV (2.6%) and at most 0.7 eV, which passes the limit of 5% that was set beforehand. Their deeper levels aren't checked.", "On 16 measured polarisabilities (of hydrides, halides, three metallocenes and OsO4), ωB97M-V is off by a mean of 0.31 Å³ (3.6%), which passes the limit of 6% that was set beforehand, as do its trends. It had no case like this one, so this counts as unchecked."], "vertical_ionisation_energy_eV": {"ωB97M-V": 6.77, "PBE0-D3(BJ)": 6.8, "r²SCAN-D4": 6.88, "B2GP-PLYP-D3(BJ)": 6.97, "CCSD(T)": 7.04}, "Hartree–Fock_orbitals_[binding_eV,kinetic_eV,electrons]": [[7.4, 44.7, 2, "moved to the ionisation energy"], [8.4, 56.7, 2], [8.6, 59.1, 2], [9.7, 63.9, 2], [9.8, 38.5, 2], [12.8, 55.2, 2], [13.5, 54.8, 2], [14.6, 43.9, 2], [14.7, 38.4, 2], [15.1, 32.3, 2], [15.5, 30.4, 2], [15.6, 40.3, 2], [16.5, 34.6, 2], [16.8, 49.3, 2], [17.0, 34.2, 2], [18.4, 37.8, 2], [19.1, 49.9, 2], [20.7, 53.6, 2], [22.3, 47.7, 2], [26.2, 37.6, 2], [27.8, 40.4, 2], [29.2, 44.8, 2], [37.8, 70.9, 4], [64.5, 59.9, 6], [111.8, 45.5, 2], [306.8, 435.9, 10], [559.9, 794.4, 4]], "BEB_cross_section_Å²": {"8 eV": 0.327, "10 eV": 1.28, "12 eV": 2.68, "15 eV": 4.67, "20 eV": 8.72, "30 eV": 14.8, "50 eV": 20.1, "70 eV": 21.3, "100 eV": 21.0, "200 eV": 17.0, "500 eV": 10.2, "1000 eV": 6.22}, "its_peak": {"eV": 77, "Å²": 21.4}, "BEB_rate_coefficient_for_Maxwellian_electrons_m³_per_s": {"kT = 2 eV": {"value": 1.5e-15, "with_the_methods'_highest_and_lowest_ionisation_energies": [1.4e-15, 1.5e-15]}, "kT = 3 eV": {"value": 7.9e-15, "with_the_methods'_highest_and_lowest_ionisation_energies": [7.4e-15, 7.9e-15]}, "kT = 5 eV": {"value": 3.7e-14, "with_the_methods'_highest_and_lowest_ionisation_energies": [3.6e-14, 3.7e-14]}, "kT = 10 eV": {"value": 1.6e-13, "with_the_methods'_highest_and_lowest_ionisation_energies": [1.6e-13, 1.6e-13]}}, "on_G₀W₀'s_levels": {"G₀W₀_levels_[binding_eV,kinetic_eV,electrons,make-up]": [[6.7, 45.1, 2, "73% Ir 5d, 25% Ir 6s"], [7.0, 58.1, 2, "83% Ir 5d"], [7.1, 56.1, 2, "84% Ir 5d"], [7.9, 62.7, 2, "85% Ir 5d"], [9.3, 40.4, 2, "63% C 2p, 21% O 2p"], [11.5, 56.5, 2, "43% C 2p, 39% O 2p"], [11.9, 57.2, 2, "57% O 2p, 21% C 2p"], [13.2, 45.1, 2, "44% O 2p, 29% C 2p"], [13.5, 38.8, 2, "41% C 2p, 30% O 2p"], [14.1, 33.9, 2, "53% C 2p, 34% H 1s"], [14.4, 33.3, 2, "55% C 2p, 32% H 1s"], [14.4, 38.9, 2, "50% C 2p, 26% H 1s"], [14.9, 49.1, 2, "44% C 2p, 43% O 2p"], [15.1, 35.0, 2, "50% C 2p, 27% O 2p"], [15.4, 34.2, 2, "56% C 2p, 28% O 2p"], [16.4, 37.0, 2, "53% C 2p, 21% O 2p"], [17.1, 50.3, 2, "42% O 2p, 41% C 2p"], [18.4, 54.7, 2, "48% O 2p"], [19.7, 48.9, 2, "33% C 2p, 27% C 2s"], [22.8, 38.6, 2, "44% C 2s, 30% C 2p"], [24.1, 41.4, 2, "48% C 2s, 21% C 2p"], [24.9, 45.6, 2, "55% C 2s, 20% C 2p"], [32.0, 71.9, 4, "59% O 2s"], [57.6, 60.4, 4, "100% Ir 5p", "DFT's"], [58.6, 60.3, 2, "99% Ir 5p", "DFT's"], [101.1, 46.7, 2, "99% Ir 5s", "DFT's"], [280.7, 435.5, 10, "99% C 1s", "DFT's"], [524.0, 793.8, 4, "100% O 1s", "DFT's"]], "BEB_cross_section_Å²": {"8 eV": 0.715, "10 eV": 2.43, "12 eV": 4.17, "15 eV": 6.9, "20 eV": 12.0, "30 eV": 19.0, "50 eV": 24.5, "70 eV": 25.6, "100 eV": 24.8, "200 eV": 19.8, "500 eV": 11.7, "1000 eV": 7.13}, "its_peak": {"eV": 72, "Å²": 25.6}, "BEB_rate_coefficient_for_Maxwellian_electrons_m³_per_s": {"kT = 2 eV": 2.6e-15, "kT = 3 eV": 1.2e-14, "kT = 5 eV": 5.4e-14, "kT = 10 eV": 2.1e-13}, "agreement": "Its first level, at 6.72 eV, is 3% below ωB97M-V's vertical ionisation energy without its spin–orbit shift. Its peak is 20% above that on Hartree–Fock's levels, and its rate at kT = 3 eV is 56% above theirs."}, "in_ωB97M-V": {"dipole_moment_D": 2.39, "mean_polarisability_Å³": 17.3}, "atoms_in_ωB97X-D3(BJ)_Å": "Ir 0.000 0.000 0.000; C -3.173 1.381 -2.316; C -2.334 1.031 -1.114; O -1.198 0.507 -1.407; C -2.810 1.281 0.185; C -2.172 1.021 1.411; C -2.852 1.359 2.712; O -1.008 0.497 1.552; H -4.133 1.830 -2.029; H -3.360 0.472 -2.908; H -2.620 2.086 -2.956; H -3.800 1.732 0.250; H -2.958 0.445 3.317; H -3.842 1.805 2.554; H -2.224 2.062 3.282", "run_times": ["ωB97X-D3(BJ) relaxations of a neutral species, with its vibrations, and its single points in four functionals and with spin–orbit coupling, and its ions at that structure, its Hartree–Fock orbitals and its dipole in small fields, in PySCF (15 atoms): 1,564 s on 8 vCPUs (AMD EPYC).", "ωB97X-D3(BJ) single points of a neutral and its cation, with the neutral's Hartree–Fock orbitals and G0W0 levels, in PySCF (15 atoms): 129 s on 8 vCPUs (AMD EPYC)."]}